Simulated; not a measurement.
{"formula": "Pd5PtBi2", "space_group": "Pbam", "property": "electric field gradients and quadrupole couplings", "method": {"name": "r²SCAN", "program": "our DFT code", "known_error": "These runs use's own PAW data, which differ from the ground state's."}, "notes": ["Spin–orbit coupling is left out, which can move the gradients at and beside Pt and Bi. In our tests it moved some heavy elements' by next to nothing, and Bi's in Bi₂Se₃ by over half.", "We haven't compared a gradient at Pt with measurement, so the known error doesn't cover it."], "caution": "Some of these results are doubtful; see the notes after them.", "values": {"sites": {"Pd1": {"Vzz_1e21_V_per_m2": -8.26, "asymmetry": 0.06, "isotope": "105Pd", "quadrupole_coupling_size_MHz": 132, "highest_NQR_line_MHz": 39.5}, "Pd2": {"Vzz_1e21_V_per_m2": -8.15, "asymmetry": 0.09, "isotope": "105Pd", "quadrupole_coupling_size_MHz": 130, "highest_NQR_line_MHz": 38.9}, "Pd3": {"Vzz_1e21_V_per_m2": -8.58, "asymmetry": 0.08, "isotope": "105Pd", "quadrupole_coupling_size_MHz": 137, "highest_NQR_line_MHz": 41.0}, "Pt": {"Vzz_1e21_V_per_m2": -17.7, "asymmetry": 0.03}, "Bi": {"Vzz_1e21_V_per_m2": 1.11, "asymmetry": 0.21, "Vzz_axis": "towards a neighbouring Pd", "isotope": "209Bi", "quadrupole_coupling_size_MHz": 11.4, "highest_NQR_line_MHz": 1.89}}}, "structure": {"cell": {"a": 5.799, "b": 11.586, "c": 4.119}, "sites": [["Pd", "2a", 0, 0, 0], ["Pd", "4g", 0.0062, 0.2509, 0], ["Pd", "4h", 0.2465, 0.6243, 0.5], ["Pt", "2c", 0, 0.5, 0], ["Bi", "4h", 0.2469, 0.8743, 0.5]], "relaxed_in": "r²SCAN", "starting_structure": "a calculated one from the Alexandria database"}, "ground_state": {"method": "r²SCAN", "program": "our DFT code", "energy_above_hull_meV_per_atom": 51, "magnetic_order": "none"}, "notes_on_the_results": {"notes": ["The gradients are for atoms at rest. Vzz is the tensor's principal value of largest size. A coupling is the size of eQVzz/h, for the isotope's tabulated quadrupole moment Q (Stone, IAEA, INDC(NDS)-0833, 2021, and for Bi arXiv:2503.19488). A site's number counts its element's sites in the structure's order.", "At Bi, a coarser mesh of k-points changes the gradient by 16%.", "By Löwdin's projections in our DFT code, Bi's p orbital along the axis of Vzz holds 1.00 electrons, and the two across it 1.01 each on average. These counts move charge from anions to cations, so they compare only between sites with like neighbours, and to about 0.03 electron. In our tests an imbalance of under 0.2 electron followed the gradient poorly.", "The gradient at Pd1, Pd2, Pd3 and Pt is what is left of large parts that cancel. In our repeats of gradients over 0.3 × 10²¹ V/m² that passed our other checks, our DFT code's and VASP's sizes differed by over a quarter at 3 of 36 sites of Pd.", "At Pd1, Pd2, Pd3 and Pt, a coarser mesh of k-points may change the gradient by up to a quarter, or by 0.04 × 10²¹ V/m² where it is small."]}, "run_times": {"this_property": ["Our DFT code, r²SCAN single point with electric field gradients (16 atoms, 640 k-points): 94 s on 4 vCPUs (Intel Xeon).", "Our DFT code, r²SCAN single point with electric field gradients on a coarser k-mesh as a check (16 atoms, 324 k-points): 79 s on 4 vCPUs (Intel Xeon).", "Our DFT code, r²SCAN single point (16 atoms, 324 k-points): 36 s on 16 vCPUs (Intel Xeon).", "Together these used 21 vCPU-minutes."]}}